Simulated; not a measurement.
{"formula": "Sm2OS2", "space_group": "P2_1/c", "property": "phonon spectrum", "method": {"name": "harmonic phonons by finite displacements in r²SCAN", "program": "Our DFT code for the forces and phonopy 4.13 for the interpolation, with our own scripts for the force constants and sums", "known_error": "In our tests of r²SCAN on insulators without moments, the highest optical frequency at Γ, without any longitudinal shift, was typically 1.3% from the measured one (91 crystals) and the entropy at 298 K 1.2% (62), with nine in ten within about 6 and 4%, but one soft polar mode was 30% too low."}, "notes": ["The force constants are from frozen waves at 8 distinct wavevectors, on a superlattice that is at least 13 Å across.", "The LO–TO splitting is from Born charges and ε∞ found by perturbation theory in our DFT code with r²SCAN.", "The sums over the modes are given whether or not the crystal survives to each temperature, and leave out anharmonicity and thermal expansion.", "The sums also lack the part of the 4f electrons that are held in the core.", "An instability between the calculated wavevectors could be missed, as could a weak one to a uniform strain.", "The Debye temperature is that of a Debye spectrum with the same mean frequency, and can lie far from the usual one, which rests on the sound waves.", "The dispersion's lines are in the reciprocal axes of the conventional cell, and run from Γ up to the wave that doubles the primitive cell. A point with * is interpolated, which is least sure for the lowest branches, and can make a real mode imaginary. At ζ = 0 the longitudinal modes have their shift for that direction.", "Wavevectors q are in the reciprocal axes of the conventional cell.", "Our tests of these vibrations against measurement had no crystal with a partly filled 4f shell in the core.", "The remaining notes are on the crystal's structure and ground state.", "Sm is calculated as trivalent, with its 4f electrons held in the core, so their moment and levels are left out. Its PAW file is pslibrary's, regenerated with an added f projector that was set by agreement with VASP.", "Sm's empty 4f level may really lie below the conduction band, and narrow the gap.", "The gap in r²SCAN is usually too narrow, unless a real 4f level lies inside it."], "caution": "The crystal's structure or ground state is in some doubt; see the notes after the results.", "structure": {"cell": {"a": 8.442, "b": 7.071, "c": 6.998, "beta": 99.01}, "sites": [["Sm", "4e", 0.079, 0.1389, 0.3173], ["Sm", "4e", 0.362, 0.5549, 0.249], ["O", "4e", 0.117, 0.0875, 0.6493], ["S", "4e", 0.1777, 0.6401, 0.5681], ["S", "4e", 0.4224, 0.2237, 0.4706]], "relaxed_in": "r²SCAN", "starting_structure": "a calculated one from the Materials Project"}, "values": {"has_imaginary_modes": false, "highest_frequency_cm-1": 506, "optical_frequencies_at_gamma_cm-1": [65, 68, 84, 84, 84, 98, 100, 101, 106, 112, 113, 119, 126, 128, 132, 144, 145, 159, 160, 160, 176, 177, 178, 185, 186, 187, 199, 203, 204, 214, 216, 217, 222, 226, 228, 232, 233, 251, 257, 267, 268, 268, 272, 291, 295, 370, 370, 372, 374, 397, 406, 410, 421, 451, 452, 457, 505], "frequencies_at_zone_boundary_cm-1": {"q = (1/2, 0, 0)": [48, 49, 50, 60, 67, 74, 87, 92, 98, 99, 104, 105, 105, 109, 112, 113, 133, 137, 139, 146, 162, 162, 165, 172, 173, 178, 181, 183, 194, 200, 201, 208, 211, 217, 222, 226, 230, 235, 244, 252, 257, 257, 265, 266, 271, 292, 295, 295, 368, 369, 373, 375, 397, 405, 410, 448, 451, 460, 478, 504], "q = (0, 0, 1/2)": [50, 50, 56, 56, 80, 80, 95, 95, 97, 97, 99, 99, 110, 110, 124, 124, 127, 127, 142, 142, 149, 149, 178, 178, 183, 183, 191, 191, 198, 198, 203, 203, 217, 217, 223, 223, 226, 226, 245, 245, 254, 254, 262, 262, 285, 285, 288, 288, 373, 373, 378, 378, 403, 403, 426, 426, 457, 457, 489, 489], "q = (1/2, 0, 1/2)": [58, 58, 62, 62, 80, 80, 83, 83, 100, 100, 104, 104, 118, 118, 122, 122, 131, 131, 137, 137, 146, 146, 165, 165, 187, 187, 189, 189, 197, 197, 205, 205, 217, 217, 222, 222, 239, 239, 247, 247, 251, 251, 258, 258, 276, 276, 295, 295, 372, 372, 379, 379, 396, 396, 430, 430, 456, 456, 490, 490], "q = (0, 1/2, 0)": [60, 60, 60, 60, 84, 84, 85, 85, 94, 94, 106, 106, 107, 107, 120, 120, 127, 127, 144, 144, 149, 149, 161, 161, 179, 179, 187, 187, 198, 198, 209, 209, 210, 210, 221, 221, 233, 233, 252, 252, 255, 255, 269, 269, 276, 276, 301, 301, 370, 370, 381, 381, 403, 403, 429, 429, 451, 451, 495, 495], "q = (1/2, 1/2, 0)": [61, 61, 67, 67, 73, 73, 90, 90, 95, 95, 103, 103, 110, 110, 124, 124, 135, 135, 139, 139, 145, 145, 166, 166, 177, 177, 185, 185, 198, 198, 206, 206, 210, 210, 213, 213, 238, 238, 252, 252, 256, 256, 265, 265, 281, 281, 302, 302, 370, 370, 380, 380, 403, 403, 428, 428, 446, 446, 495, 495], "q = (1/2, 1/2, 1/2)": [64, 64, 72, 72, 74, 74, 90, 90, 97, 97, 97, 97, 114, 114, 118, 118, 136, 136, 138, 138, 163, 163, 164, 164, 176, 176, 185, 185, 199, 199, 204, 204, 215, 215, 223, 223, 238, 238, 246, 246, 251, 251, 267, 267, 282, 282, 289, 289, 371, 371, 372, 372, 406, 406, 416, 416, 472, 472, 488, 488], "q = (0, 1/2, 1/2)": [67, 67, 71, 71, 74, 74, 91, 91, 96, 96, 98, 98, 108, 108, 111, 111, 138, 138, 139, 139, 162, 162, 164, 164, 181, 181, 185, 185, 199, 199, 204, 204, 215, 215, 218, 218, 242, 242, 250, 250, 254, 254, 262, 262, 279, 279, 288, 288, 370, 370, 373, 373, 407, 407, 418, 418, 473, 473, 487, 487]}, "dispersion_cm-1": {"(ζ, 0, 0)": {"ζ = 0": [0, 0, 0, 65, 68, 84, 84, 85, 98, 100, 101, 106, 112, 113, 119, 126, 128, 132, 145, 145, 159, 160, 164, 176, 177, 179, 185, 186, 196, 199, 203, 214, 216, 217, 221, 226, 228, 230, 233, 251, 255, 257, 268, 268, 272, 291, 292, 295, 370, 370, 372, 374, 397, 406, 410, 451, 452, 457, 479, 505], "ζ = 1/4*": [25, 29, 46, 66, 68, 70, 89, 90, 94, 100, 101, 107, 110, 111, 114, 118, 136, 138, 141, 148, 150, 166, 166, 172, 175, 178, 184, 185, 195, 198, 203, 211, 214, 218, 222, 226, 228, 232, 239, 252, 256, 256, 267, 267, 272, 292, 293, 295, 369, 369, 373, 375, 397, 406, 410, 450, 451, 459, 478, 504], "ζ = 1/2": [48, 49, 50, 60, 67, 74, 87, 92, 98, 99, 104, 105, 105, 109, 112, 113, 133, 137, 139, 146, 162, 162, 165, 172, 173, 178, 181, 183, 194, 200, 201, 208, 211, 217, 222, 226, 230, 235, 244, 252, 257, 257, 265, 266, 271, 292, 295, 295, 368, 369, 373, 375, 397, 405, 410, 448, 451, 460, 478, 504]}, "(0, ζ, 0)": {"ζ = 0": [0, 0, 0, 65, 69, 84, 84, 84, 98, 100, 101, 107, 112, 113, 119, 126, 128, 132, 144, 145, 159, 161, 161, 176, 177, 178, 185, 186, 187, 203, 204, 208, 216, 217, 222, 226, 228, 232, 233, 251, 257, 267, 268, 268, 272, 272, 295, 304, 370, 372, 373, 387, 397, 410, 421, 432, 452, 457, 476, 505], "ζ = 1/4*": [32, 34, 56, 70, 77, 83, 85, 85, 90, 97, 98, 98, 109, 115, 122, 123, 131, 137, 140, 142, 152, 160, 165, 167, 179, 180, 182, 187, 187, 204, 208, 209, 212, 215, 220, 221, 229, 236, 241, 252, 257, 265, 266, 268, 269, 280, 297, 303, 369, 371, 375, 390, 393, 411, 420, 439, 446, 453, 485, 502], "ζ = 1/2": [60, 60, 60, 60, 84, 84, 85, 85, 94, 94, 106, 106, 107, 107, 120, 120, 127, 127, 144, 144, 149, 149, 161, 161, 179, 179, 187, 187, 198, 198, 209, 209, 210, 210, 221, 221, 233, 233, 252, 252, 255, 255, 269, 269, 276, 276, 301, 301, 370, 370, 381, 381, 403, 403, 429, 429, 451, 451, 495, 495]}, "(0, 0, ζ)": {"ζ = 0": [0, 0, 0, 65, 68, 84, 84, 85, 98, 100, 101, 106, 112, 113, 119, 126, 128, 132, 145, 150, 159, 160, 176, 177, 177, 178, 185, 186, 188, 199, 203, 208, 214, 216, 217, 226, 226, 228, 233, 251, 257, 266, 268, 268, 272, 280, 291, 295, 370, 370, 372, 397, 406, 407, 410, 441, 451, 457, 464, 505], "ζ = 1/4*": [29, 32, 56, 65, 65, 83, 85, 90, 96, 97, 100, 106, 112, 114, 117, 123, 129, 130, 145, 150, 150, 157, 175, 177, 178, 182, 187, 190, 196, 198, 203, 211, 212, 217, 222, 224, 225, 229, 230, 250, 256, 262, 265, 265, 275, 284, 290, 293, 370, 373, 373, 387, 401, 410, 418, 431, 453, 462, 472, 501], "ζ = 1/2": [50, 50, 56, 56, 80, 80, 95, 95, 97, 97, 99, 99, 110, 110, 124, 124, 127, 127, 142, 142, 149, 149, 178, 178, 183, 183, 191, 191, 198, 198, 203, 203, 217, 217, 223, 223, 226, 226, 245, 245, 254, 254, 262, 262, 285, 285, 288, 288, 373, 373, 378, 378, 403, 403, 426, 426, 457, 457, 489, 489]}}, "density_of_states": {"bin_width_cm-1": 40, "percent_of_modes": [1, 8, 17, 11, 13, 14, 12, 5, 0, 8, 5, 4, 3]}, "mean_frequency_cm-1": 220, "mean_frequency_by_element_cm-1": {"Sm": 124, "O": 401, "S": 226}, "debye_temperature_of_the_mean_frequency_K": 422, "widest_gap_cm-1": 64, "branch_groups": [{"branches": 48, "range_cm-1": [0, 304], "kinetic_energy_percent": {"Sm": 49, "S": 48}}, {"branches": 12, "range_cm-1": [368, 506], "kinetic_energy_percent": {"O": 91}}], "zero_point_energy_meV_per_atom": 41.0, "vibrational_free_energy_meV_per_atom": {"50 K": 41, "100 K": 38, "200 K": 22, "298 K": -3, "600 K": -122, "1000 K": -338}, "vibrational_entropy_J_per_K_mol_atoms": {"50 K": 2.7, "100 K": 9.0, "200 K": 20.5, "298 K": 28.9, "600 K": 45.3, "1000 K": 57.8}, "isochoric_heat_capacity_J_per_K_mol_atoms": {"50 K": 5.6, "100 K": 12.9, "200 K": 19.8, "298 K": 22.3, "600 K": 24.2, "1000 K": 24.7}, "isochoric_specific_heat_at_298_K_J_per_g_K": 0.293, "mean_on_site_force_constant_N_per_m": {"Sm": 167, "O": 158, "S": 103}, "rms_displacement_along_one_axis_at_298_K_Å": {"Sm": 0.077, "O": 0.08, "S": 0.087}, "rms_displacement_along_one_axis_at_0_K_Å": {"Sm": 0.033, "O": 0.054, "S": 0.051}, "rms_displacement_by_axis_at_298_K_Å": {"Sm": {"a": 0.077, "b": 0.076, "c": 0.076}, "O": {"a": 0.08, "b": 0.08, "c": 0.081}, "S": {"a": 0.087, "b": 0.086, "c": 0.087}}}, "ground_state": {"method": "r²SCAN", "program": "our DFT code", "energy_above_hull_meV_per_atom": 4, "magnetic_order_without_4f_moments": "none"}, "notes_on_the_results": {"notes": ["The optical frequencies at Γ are without the shift of the longitudinal modes, which takes none above the highest.", "The zone's boundary is listed only where a wave doubles the cell. The softest mode there has 84% of its kinetic energy on Sm and 11% on S, and moves the atoms mostly along c. Sm moves furthest.", "The remaining notes are on the crystal's structure and ground state.", "Learned potentials relaxed some other structures of this formula and put them higher, and DFT didn't calculate them, so one may still be lower."]}, "run_times": {"this_property": ["Our DFT code, r²SCAN single point (20 atoms, 48 k-points): 59 s on 4 vCPUs (Intel Xeon).", "Our DFT code, r²SCAN single point, 138 runs: from 10 s (20 atoms, 48 k-points) to 2.0 min (40 atoms, 24 k-points) on 16 vCPUs, summing to 1.9 h.", "Our DFT code, r²SCAN DFPT permittivity and Born charges with their ground state (20 atoms, 40 k-points, 192-point k-mesh for the field's response in a reduced basis): 9.7 min on 16 vCPUs (Intel Xeon).", "phonopy, phonon spectrum and thermal properties from given force constants (20 atoms): 4 s on 4 vCPUs (AMD EPYC).", "phonopy, phonon density of states from given force constants (20 atoms): 2 s on 4 vCPUs (AMD EPYC).", "phonopy, phonon dispersion from given force constants (20 atoms): 2 s on 4 vCPUs (AMD EPYC).", "Together these used 34 vCPU-hours."]}}